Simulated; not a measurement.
{"formula": "Ga2Si2O7", "space_group": "P2_1/c", "property": "point defect", "of": {"defect": "O vacancy", "site": ["O", "4e", 0.2991, 0.5085, 0.1506]}, "method": {"name": "DD-RSH-CAM supercell at one k-point, with the atoms held where r²SCAN left them after a search in PBEsol, and corrected for its size", "program": "VASP 6.6.1, with our DFT code for the band gap and the permittivities, and pydefect 0.10.1 for the correction", "known_error": "Seven anion vacancies' levels were 0.2 eV from measured ones on average."}, "notes": ["Only the nearest neighbours are listed, so longer bonds may be left out.", "In our tests on nine oxides of Zn, Cd or main-group metals, DD-RSH-CAM's gap was always wider than the measured one, by 0.7 eV on average. So this gap may be too wide, and levels may lie nearer one edge or both than is given.", "The remaining notes are on the crystal's structure and ground state.", "The gap in r²SCAN is typically 20 to 30% too narrow, by our tests."], "caution": "Some of these results are doubtful; see the notes after them.", "structure": {"cell": {"a": 4.74, "b": 9.414, "c": 5.525, "beta": 102.31}, "sites": [["Ga", "4e", 0.3486, 0.1823, 0.6462], ["Si", "4e", 0.152, 0.6014, 0.3321], ["O", "2a", 0, 0, 0], ["O", "4e", 0.1029, 0.2091, 0.3102], ["O", "4e", 0.2991, 0.5085, 0.1506], ["O", "4e", 0.4044, 0.7018, 0.502]], "relaxed_in": "r²SCAN", "starting_structure": "a calculated one from the Alexandria database"}, "values": {"host_band_gap_eV": 8.03, "stable_charges": [2, 0], "further_charges_may_be_stable": true, "transition_levels": [{"charges": "+2/0", "above_valence_band_eV": 4.92, "below_conduction_band_eV": 3.11}]}, "ground_state": {"method": "r²SCAN", "program": "our DFT code", "energy_above_hull_meV_per_atom": 32, "magnetic_order": "none"}, "notes_on_the_results": {"notes": ["Charges from +2 to 0 were calculated, in a supercell of 88 atoms whose images lie 9.9 Å apart. There, at one mean-value k-point, away from Γ, VASP relaxed ten defect structures with PBEsol, and then, with r²SCAN, the best at each charge that the defect held. A relaxation stops, often at its first step in the second functional, once it is predicted to gain under 4 meV more in the first or 8 meV in the second, and that gain is counted. One that runs out of steps may have up to 50 meV left. The size correction (after Kumagai and Oba) uses a static permittivity of 6.6 to 10.4 by axis. Of three sites it is on the one that is lowest at a charge of +2, by 0.27 and 0.40 eV in PBEsol. Its other charges were started only there, and on another site its levels may differ. Of the four sites that O has, only three were calculated.", "VASP then ran DD-RSH-CAM on three of the defect's structures and on the perfect cell, with the atoms held. Those are the states that were stable in r²SCAN or might become so, and the hybrid hasn't tested any other charge. The valence-band top is the perfect cell's highest level, moved by r²SCAN's step from its k-point to the true top, and the gap of 8.0 eV is DD-RSH-CAM's by our DFT code. DD-RSH-CAM's share of exact exchange falls from 100% at short range to 33% at long range, which is the inverse of the crystal's electronic permittivity, and is half way between at 0.3 Å.", "As the Fermi level rises through the gap, the defect's charge goes from +2 to 0. (+2/0) lies 4.92 eV above the valence-band top and 3.11 eV below the conduction-band bottom. It takes more than one electron at once (negative U), and there the charge +1 lies 0.29 eV higher. No negative state was found to be stable in the gap.", "Counting from the valence-band top, the study from r²SCAN's energies, in HSE06's gap of 5.8 eV, has (+2/0) at 3.27 eV. That puts (+2/0) 2.56 eV below HSE06's conduction-band bottom.", "At a charge of +2, one Si atom nearby moves 1.1 Å away from the site, and then has 4 O at 1.60 to 1.73 Å. At a charge of 0, its nearest Si (at first 1.60 Å away) moves about 0.2 Å inwards, and its nearest Ga (at first 1.81 Å away) moves about 0.3 Å inwards.", "At a charge of 0, DD-RSH-CAM leaves a force of 0.7 eV/Å, net of any in the perfect cell, on an atom, so that state might gain up to some tenths of an eV by relaxing.", "No run was made at a negative charge, since the search stops where PBEsol shows no level of the defect's own for more electrons, so such a state isn't ruled out.", "The remaining notes are on the crystal's structure and ground state.", "Learned potentials relaxed some other structures of this formula and put them higher, and DFT didn't calculate them, so one may still be lower."]}, "run_times": {"this_property": ["Our DFT code, r²SCAN DFPT permittivity and Born charges with their ground state (22 atoms, 40 k-points, further k-points of its own for the field's response): 37 s on 4 vCPUs (Intel Xeon 6975P-C).", "Our DFT code, RPA@r²SCAN dielectric matrix at one q-point with its ground state (22 atoms, 3 k-points, 1,005 empty bands, 150 eV screening cutoff): 20 s on 16 vCPUs (AMD EPYC).", "Our DFT code, DD-RSH-CAM single point (22 atoms, 24 k-points): 46 s on 16 vCPUs (AMD EPYC).", "Our DFT code, DD-RSH-CAM's screened stand-in single point with band energies (22 atoms, 24 k-points, bands at 3 k-points): 75 s on 16 vCPUs (AMD EPYC).", "Our DFT code, r²SCAN single point (22 atoms, 40 k-points): 8 s on 4 vCPUs (Intel Xeon 6975P-C).", "Our DFT code, HSE06 single point with band energies (22 atoms, 24 k-points, bands at 3 k-points): 76 s on 16 vCPUs (AMD EPYC).", "Our DFT code, r²SCAN single point with band energies (22 atoms, 90 k-points, bands at 4 k-points): 5 s on 16 vCPUs (AMD EPYC).", "Our DFT code, r²SCAN DFPT Γ-point phonons, permittivity and Born charges with their ground state (22 atoms, 40 k-points, further k-points of its own for the field's response): 28 s on 16 vCPUs (AMD EPYC).", "pydefect, finite-size charge corrections, 10 runs: 2 to 4 s each on 4 vCPUs, summing to 29 s.", "Its runs, timed or not, include those on the perfect crystal, and the semilocal search for the defect's structures."]}}